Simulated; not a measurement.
{"formula": "Ba4SrInGa5", "space_group": "P-6m2", "property": "optical response and colour of a metal", "method": {"name": "r²SCAN", "program": "dft", "known_error": "In our tests on 21 metals, its reflectance near 633 nm missed the measured one by 4 percentage points in the median, but by 19 to 28 in copper, TiN and AuAl₂, and in an earlier test by 38 in VN."}, "notes": ["The spectrum is that of independent particles, without local fields or spin–orbit coupling. The free electrons' damping isn't calculated, but taken as 0.1 eV. The transitions between bands are smeared by 0.1 eV, and their lifetimes, which would smooth peaks and dips, are left out.", "A reflectance is a flat surface's at normal incidence, and the colour is that of its mirror reflection in daylight. They and ε are means over polarisations. The film is free-standing and has that mean ε, and the sunlight is AM1.5G. The sphere is far smaller than the wavelength, and a value for a range is a mean over photon energy. The dip is the lowest clear local minimum from 390 to 750 nm, and its place is only rough.", "The lowest plasmon is taken as the first energy at which ε₁ rises through zero with an ε₂ under 2, or under 5 if that zero is sharp. The strongest peak of energy loss can lie far higher. Over 8 eV ε₁ often grazes zero, so the plasmon can be many eV wide, and another zero could have counted. Its energy hasn't been tested against measurement."], "structure": {"cell": {"a": 6.094, "c": 10.704}, "sites": [["Ba", "2g", 0, 0, 0.332], ["Ba", "2h", "1/3", "2/3", 0.2], ["Sr", "1e", "2/3", "1/3", 0], ["In", "1a", 0, 0, 0], ["Ga", "2i", "2/3", "1/3", 0.3404], ["Ga", "3k", 0.4766, 0.5234, 0.5]], "relaxed_in": "r²SCAN", "starting_structure": "a calculated one from the Open Quantum Materials Database"}, "values": {"unscreened_plasma_energy_of_free_electrons_eV": 2.37, "least_unscreened_plasma_energy_over_polarisations_eV": 2.01, "polarisation_of_plasmon_and_onset": "across c", "lowest_plasmon_eV": 10.06, "interband_onset_eV": null, "reflectance_percent": {"450 nm": 47, "550 nm": 48, "633 nm": 48, "650 nm": 48}, "permittivity_at_633_nm": {"ε1": 2.0, "ε2": 18}, "dip_in_reflectance": {"wavelength_nm": 440, "reflectance_percent": 46}, "interband_ε2": {"0.5 eV": 32, "0.75 eV": 24, "1 eV": 27, "1.25 eV": 28, "1.5 eV": 18, "2 eV": 17, "3 eV": 13, "5 eV": 4.7}, "colour_CIELAB": {"L*": 75, "a*": 0, "b*": 1, "C*": 1}, "sunlight_absorbed_by_an_opaque_piece_percent": 48, "daylight_through_a_10_nm_film_percent": 28, "width_of_hyperbolic_range_eV": 0.0, "absorption_of_a_small_sphere_in_water_um2_per_um3": {"400 to 700 nm": 16, "700 to 1350 nm": 5.9}, "mean_interband_ε2_from_800_to_2500_nm": 26}, "ground_state": {"method": "r²SCAN", "program": "dft", "energy_above_hull_meV_per_atom": 18, "magnetic_order": "none"}, "notes_on_the_results": {"notes": ["The free electrons' plasma energy is 2.37 eV (2.5 across c and 2.0 along c). The plasmon is given for light polarised across c, where the crystal conducts best. That polarisation's ε₁ first rises through zero at 0.62 eV, but with an ε₂ of 24 that is too damped to count as a plasmon. The lowest zero that is sharp, or has little loss, is the plasmon at 10.06 eV.", "Up to 8 eV, the mean ε₂ of the transitions between bands has a local peak of 32 at 1.1 eV. For light polarised across c, the ε₂ of the transitions between bands is already over 1 at 0.3 eV, the lowest energy that is looked at, so no onset is given. A clear window, in which it stays under 1 just above the plasmon, is looked for only where the plasmon lies under 5 eV.", "At 633 nm, by axis, ε is 1.5 + 22i across c and 2.9 + 9.9i along c. Depending on the polarisation, it reflects 54% across c and 38% along c, a contrast of 16 points.", "The absorption of a small sphere of it in water has no strong, clear peak between 0.5 and 5 eV, but rises to 114 μm² per μm³ by 5 eV. The sphere's plasmon needs ε₁ near −3.5 and a small ε₂.", "From 2.12 eV to 3.19 eV, ε₁ is negative for one polarisation and positive for another, and that is the widest of several such stretches. But to count as hyperbolic it has to be larger in size than ε₂ in both, and no such range is 0.05 eV wide. Within that stretch it comes nearest at 2.72 eV, where ε is −2.0 + 14i across c and 2.7 + 12i along c."]}, "run_times": {"this_property": ["r²SCAN single point with independent-particle optics (11 atoms, 196 k-points, 183 bands, k·p interpolation between the k-points): 2.1 min on 4 vCPUs (AMD EPYC)."]}}